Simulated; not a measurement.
{"formula": "Au2ZnAl2", "space_group": "Pmmn", "property": "Mössbauer parameters", "of": {"nucleus": "197Au"}, "method": {"name": "r²SCAN", "program": "dft", "known_error": "Those of linear gold(I) were 11 to 38% too small, and those of square-planar gold(III) up to 1.9 mm/s off, most of all where the measured one is near zero."}, "notes": ["Spin–orbit coupling is left out, which can move the gradients at and beside Au. In our tests it moved some heavy elements' by next to nothing, and Bi's in Bi₂Se₃ by over half.", "The line was fitted to shifts from −1.47 to +2.45 mm/s, so one outside that range may be further off."], "caution": "Some of these results are doubtful; see the notes after them.", "structure": {"origin_choice": 2, "cell": {"a": 4.316, "b": 4.324, "c": 9.22}, "sites": [["Au", "2a", 0.25, 0.25, 0.0146], ["Au", "2a", 0.25, 0.25, 0.6545], ["Zn", "2b", 0.25, 0.75, 0.8132], ["Al", "2b", 0.25, 0.75, 0.1821], ["Al", "2b", 0.25, 0.75, 0.5014]], "relaxed_in": "r²SCAN", "starting_structure": "a calculated one from the Alexandria database"}, "values": {"sites": {"Au1": {"isomer_shift_mm_per_s": null, "quadrupole_splitting_mm_per_s": 0.19}, "Au2": {"isomer_shift_mm_per_s": null, "quadrupole_splitting_mm_per_s": 1.03, "Vzz_1e21_V_per_m2": 9.55, "asymmetry": 0.34, "Vzz_axis": "along c"}}}, "ground_state": {"method": "r²SCAN", "program": "dft", "energy_above_hull_meV_per_atom": 20, "magnetic_order": "none"}, "notes_on_the_results": {"notes": ["The parameters are for atoms at rest. Velocities are for the γ ray of 77.3 keV. The splitting has the sign of eQVzz, for the ground level's tabulated quadrupole moment Q of +547 mb (Stone, IAEA, INDC(NDS)-0833, 2021). A site's number counts its element's sites in the structure's order.", "At Au1 the isomer shift comes out as +3.22 mm/s.", "At Au1, a coarser mesh of k-points changes the quadrupole splitting by 0.05 mm/s.", "So its gradient, in 10²¹ V/m², isn't given as a value: Vzz = +1.73 along c and η = 0.33.", "At Au2 the isomer shift comes out as +5.31 mm/s.", "By Löwdin's projections in the DFT code, Au1's d orbitals hold 9.68 electrons, and dxy + dx²−y² − (dxz + dyz)/2 − dz² is +0.01, with z along the axis of Vzz; Au2's d orbitals hold 9.56 electrons, and dxy + dx²−y² − (dxz + dyz)/2 − dz² is −0.01, with z along the axis of Vzz. These counts move charge from anions to cations, so they compare only between sites with like neighbours, and to about 0.03 electron. A positive imbalance makes Vzz more positive, but uneven p orbitals, which aren't counted, often outweigh it.", "The isomer shift is against a source in Pt, from the density at the nucleus by a straight line that is fitted to the measured shifts of 12 sites. It misses those by nearly a fifth of their range, so the shift isn't given as a value."]}, "run_times": {"this_property": ["r²SCAN single point with electric field gradients (10 atoms, 2,310 k-points): 3.0 min on 4 vCPUs (Intel Xeon).", "r²SCAN single point with electric field gradients on a coarser k-mesh as a check (10 atoms, 1,100 k-points): 35 s on 4 vCPUs (Intel Xeon).", "r²SCAN single point (10 atoms, 512 k-points): 36 s on 4 vCPUs (AMD EPYC).", "Together these used 17 vCPU-minutes."]}}